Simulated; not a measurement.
{"formula": "NbSb3O8", "space_group": "Pc", "property": "electric field gradients and quadrupole couplings", "method": {"name": "r²SCAN", "program": "dft", "known_error": "In our tests on 74 crystals, 83 quadrupole couplings of various elements lay typically 10% from the measured ones, and within 25% four times in five, though small ones can be far off."}, "notes": ["The gradients are for atoms at rest. Vzz is the tensor's principal value of largest size. A coupling is the size of eQVzz/h, for the isotope's tabulated quadrupole moment Q (Stone, IAEA, INDC(NDS)-0833, 2021). A site's number counts its element's sites in the structure's order.", "Spin–orbit coupling is left out, which can move the gradients at and beside Sb. In our tests it moved some heavy elements' by next to nothing, and Bi's in Bi₂Se₃ by over half.", "The remaining notes are on the crystal's structure and ground state.", "The gap in r²SCAN is typically 20 to 30% too narrow, by our tests."], "caution": "Some of these results are doubtful; see the notes after them.", "values": {"sites": {"Nb": {"Vzz_1e21_V_per_m2": 8.81, "asymmetry": 0.25, "isotope": "93Nb", "quadrupole_coupling_size_MHz": 68.2, "highest_NQR_line_MHz": 11.3}, "Sb1": {"Vzz_1e21_V_per_m2": -32.4, "asymmetry": 0.15, "Vzz_axis": "at 43° to its shortest bond (to O)", "isotope": "121Sb", "quadrupole_coupling_size_MHz": 425, "highest_NQR_line_MHz": 127}, "Sb2": {"Vzz_1e21_V_per_m2": 11.4, "asymmetry": 0.28, "Vzz_axis": "along c (towards a neighbouring O)", "isotope": "121Sb", "quadrupole_coupling_size_MHz": 149, "highest_NQR_line_MHz": 44.2}, "Sb3": {"Vzz_1e21_V_per_m2": -34.5, "asymmetry": 0.35, "Vzz_axis": "at 46° to its shortest bond (to O)", "isotope": "121Sb", "quadrupole_coupling_size_MHz": 452, "highest_NQR_line_MHz": 133}, "O1": {"Vzz_1e21_V_per_m2": 6.72, "asymmetry": 0.43, "isotope": "17O", "quadrupole_coupling_size_MHz": 4.16, "highest_NQR_line_MHz": 1.21}, "O2": {"Vzz_1e21_V_per_m2": 9.04, "asymmetry": 0.26, "isotope": "17O", "quadrupole_coupling_size_MHz": 5.59, "highest_NQR_line_MHz": 1.66}, "O3": {"Vzz_1e21_V_per_m2": -7.77, "asymmetry": 0.81, "isotope": "17O", "quadrupole_coupling_size_MHz": 4.81, "highest_NQR_line_MHz": 1.31}, "O4": {"Vzz_1e21_V_per_m2": -10.1, "asymmetry": 0.46, "isotope": "17O", "quadrupole_coupling_size_MHz": 6.24, "highest_NQR_line_MHz": 1.8}, "O5": {"Vzz_1e21_V_per_m2": -9.53, "asymmetry": 0.91, "isotope": "17O", "quadrupole_coupling_size_MHz": 5.9, "highest_NQR_line_MHz": 1.58}, "O6": {"Vzz_1e21_V_per_m2": 5.24, "asymmetry": 0.96, "isotope": "17O", "quadrupole_coupling_size_MHz": 3.24, "highest_NQR_line_MHz": 0.863}, "O7": {"Vzz_1e21_V_per_m2": 8.21, "asymmetry": 0.39, "isotope": "17O", "quadrupole_coupling_size_MHz": 5.08, "highest_NQR_line_MHz": 1.48}, "O8": {"Vzz_1e21_V_per_m2": 9.84, "asymmetry": 0.4, "isotope": "17O", "quadrupole_coupling_size_MHz": 6.09, "highest_NQR_line_MHz": 1.77}}}, "structure": {"cell": {"a": 4.893, "b": 5.511, "c": 12.837, "beta": 112.31}, "sites": [["Nb", "2a", 0, 0.1232, 0], ["Sb", "2a", 0.2885, 0.2167, 0.7496], ["Sb", "2a", 0.5149, 0.3792, 0.5067], ["Sb", "2a", 0.7061, 0.2745, 0.2558], ["O", "2a", 0.1741, 0.3951, 0.9601], ["O", "2a", 0.2442, 0.1072, 0.4571], ["O", "2a", 0.3276, 0.0998, 0.1641], ["O", "2a", 0.4995, 0.3991, 0.6649], ["O", "2a", 0.5128, 0.4291, 0.3523], ["O", "2a", 0.6865, 0.0697, 0.8525], ["O", "2a", 0.7651, 0.3306, 0.0603], ["O", "2a", 0.8597, 0.1683, 0.5649]], "relaxed_in": "r²SCAN", "starting_structure": "a calculated one from the Materials Project"}, "ground_state": {"method": "r²SCAN", "program": "dft", "energy_above_hull_meV_per_atom": 3, "magnetic_order": "none"}, "notes_on_the_results": {"notes": ["By Löwdin's projections, Sb1's p orbital along the axis of Vzz holds 0.77 electrons, and the two across it 0.50 each on average; Sb2's p orbital along the axis of Vzz holds 0.58 electrons, and the two across it 0.58 each on average; Sb3's p orbital along the axis of Vzz holds 0.78 electrons, and the two across it 0.50 each on average. These counts move charge from anions to cations, so they compare only between sites with like neighbours, and to about 0.03 electron. In our tests such counts followed large changes of a gradient, but not always those of about 10%.", "Where the asymmetry is near 1, Vzz's sign and axis say little.", "The remaining notes are on the crystal's structure and ground state.", "Learned potentials relaxed some other structures of this formula and put them higher, and DFT didn't calculate them, so one may still be lower."]}, "run_times": {"this_property": ["r²SCAN single point with electric field gradients (24 atoms, 120 k-points): 16 s on 16 vCPUs (AMD EPYC).", "r²SCAN single point (24 atoms, 120 k-points): 27 s on 16 vCPUs (AMD EPYC).", "Together these used 11 vCPU-minutes."]}}